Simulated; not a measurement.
{"formula": "Zr3NiRhPdAl3", "space_group": "P-6", "property": "electron–phonon coupling and superconductivity", "method": {"name": "Harmonic phonons and their coupling to the electrons by linear response in r²SCAN, without spin–orbit coupling, and then the isotropic Eliashberg equations, with an assumed μ* of 0.13, the conventional value (arXiv:cond-mat/9604124), which we take at the phonons' root mean square energy", "program": "dft", "known_error": "In our tests on 39 superconductors it gave 0.3 to 5.5 times the measured transition temperature, and typically 1.3 times, on 20 its λ was typically 1.5 times the value inferred from experiment, and a few metals that hardly superconduct, or don't, got transitions of up to 12 K."}, "notes": ["The mesh of phonons stands for a supercell 14 Å wide. The electrons' smearing of 0.4 eV, with which the phonons were calculated, can hide a weak charge-density wave. For the sums over the Fermi surface, the phonons and their coupling were interpolated onto a much denser mesh.", "The anisotropic transition temperature is from equations that let the gap vary over the Fermi surface, and follow the density of states away from the Fermi level.", "A transition temperature of zero means that none was found down to 0.1 K."], "structure": {"cell": {"a": 7.152, "c": 3.432}, "sites": [["Zr", "3j", 0.0091, 0.4053, 0], ["Ni", "1a", 0, 0, 0], ["Rh", "1d", "1/3", "2/3", 0.5], ["Pd", "1f", "2/3", "1/3", 0.5], ["Al", "3k", 0.2468, 0.2442, 0.5]], "relaxed_in": "r²SCAN", "starting_structure": "a calculated one from the Open Quantum Materials Database"}, "values": {"electron_phonon_coupling_lambda": 0.32, "lambda_by_the_element_that_moves": {"Zr": 0.12, "Ni": 0.04, "Rh": 0.05, "Pd": 0.06, "Al": 0.05}, "three_lowest_branches_share_of_lambda_percent": 41, "most_strongly_coupled_share_of_the_zone_that_gives_half_of_lambda_percent": 25, "superconducting_temperature_K": 0.0, "superconducting_temperature_at_other_mu_star_K": {"0.10": 0, "0.16": 0}, "superconducting_temperature_anisotropic_K": 0.1, "sommerfeld_coefficient_with_phonon_enhancement_mJ_per_K2_per_mol_of_formula_units": 10, "states_of_both_spins_at_fermi_level_per_eV_per_atom": 0.37, "plasma_energy_eV": 3.0, "root_mean_square_fermi_speed_1e6_m_per_s": 0.39, "coupling_weighted_logarithmic_mean_phonon_energy_meV": 13, "coupling_weighted_root_mean_square_phonon_energy_meV": 18, "lambda_times_mean_square_phonon_energy_meV2": 100, "phonon_energy_below_which_half_of_lambda_lies_meV": 16, "highest_phonon_energy_meV": 42}, "ground_state": {"method": "r²SCAN", "program": "dft", "energy_above_hull_meV_per_atom": 0, "magnetic_order": "none"}, "notes_on_the_results": {"notes": ["With an eighth of the points on the mesh for the Fermi surface, λ comes out 3% lower. The density of states on the mesh for the Fermi surface is 10% below the converged one, so λ is probably about as much too low. The figure that is given for the states at the Fermi level is the converged one, and not the mesh's. There were 2 runs, in which the phonons' mesh, the k-points and the Fermi surface's mesh stood for supercells of the following widths. At 14, 28 and 83 Å, the Fermi surface wasn't well resolved, and λ was 0.31. The run at 14, 28 and 110 Å gave this result. The phonons' own mesh wasn't refined."]}, "run_times": {"this_property": ["r²SCAN single point, 2 runs (9 atoms): 5 s (112 k-points) and 11 s (686 k-points) on 4 vCPUs (AMD EPYC).", "r²SCAN relaxation (9 atoms, 297 k-points, 4 steps): 6 s on 16 vCPUs (AMD EPYC).", "r²SCAN DFPT electron–phonon coupling with its ground state, Boltzmann resistivity and Eliashberg equations, 2 runs (9 atoms, 128 k-points, 16-point q-mesh): 7.4 min (3,456-point fine k- and q-mesh) and 11 min (8,192-point fine k- and q-mesh) on 60 vCPUs (Intel Xeon).", "Together these used 19 vCPU-hours."]}}